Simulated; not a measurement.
{"formula": "Ta2Ni9Ga", "space_group": "P4/mmm", "property": "relaxed structure and formation energy", "method": {"name": "r²SCAN", "program": "dft", "known_error": "On alloys and other crystals with few anions or none in our tests, it missed measured formation enthalpies by 0.05 eV per atom and volumes by 1.5% on average. Its competing phases and elements may have used any of our builds. Put on one zero, their energies agreed within 0.13 meV per atom in nine of ten, but about one magnetic run in fifty ended in another state."}, "notes": ["A learned potential took the relaxation's first steps, and DFT finished it. No distortion of lower symmetry was looked for, except any that an order of spins or orbitals brings, so the crystal may be unstable against one.", "The values with spin–orbit coupling rest on a further run, with no atom moved. All the others leave it out.", "The hull is built from a list of measured and predicted phases of these elements, in the same method. Most of those were relaxed by a learned potential and then loosely by DFT, which in a few left the potential's cell as it was.", "In our tests the cohesive energies of 22 transition metals missed by 0.4 eV per atom on average, and a compound carries its elements' errors in proportion.", "The states at the Fermi level are averaged over about 0.1 eV.", "A label such as Ni1 counts that element's sites, in the structure's order.", "The formation energy is relative to bcc Ta, ferromagnetic fcc Ni and α-Ga.", "Our list of phases has no other structure of this formula, so none was compared."], "values": {"formation_energy_eV_per_atom": -0.302, "energy_above_hull_meV_per_atom": 40, "cohesive_energy_eV_per_atom": 5.35, "band_gap_eV": 0.0, "states_at_fermi_level_per_eV_per_atom": 0.56, "unenhanced_sommerfeld_coefficient_mJ_per_K2_per_mol_of_atoms": 1.32, "density_g_per_cm3": 11.35, "volume_Å3_per_atom": 11.71, "magnetic_order": "none", "formation_energy_with_spin_orbit_eV_per_atom": -0.307, "band_gap_with_spin_orbit_eV": 0.0, "dimensions_of_bonding": 3, "is_polar": false, "nearest_neighbours_Å": {"Ta–Ni": 2.51, "Ni–Ga": 2.52, "Ni–Ni": 2.52}, "neighbours": {"Ta": "12 Ni (4 at 2.51, 4 at 2.56 and 4 at 2.60 Å) [cuboctahedron]", "Ni1": "8 Ni at 2.52 Å and 4 Ga at 2.56 Å [cuboctahedron]", "Ni2": "8 Ni (4 at 2.55 and 4 at 2.56 Å) and 4 Ta at 2.60 Å [cuboctahedron]", "Ni3": "8 Ni (4 at 2.55 and 4 at 2.56 Å) and 4 Ta at 2.56 Å [cuboctahedron]", "Ni4": "2 Ta at 2.51 Å, 8 Ni (2 at 2.52 and 6 at 2.56 Å) and 2 Ga at 2.52 Å [cuboctahedron]", "Ga": "12 Ni (8 at 2.52 and 4 at 2.56 Å) [cuboctahedron]"}, "shortest_distances_of_other_pairs_Å": {"Ta–Ga": 3.5, "Ta–Ta": 3.62, "Ga–Ga": 3.62}, "lowest_mixture_of_other_formulas": [{"formula": "TaNi6Ga", "space_group": "P4/mmm", "share_of_atoms": 0.667, "formation_energy_eV_per_atom": -0.343, "structure_is_from": "the Materials Project"}, {"formula": "TaNi3", "space_group": "I4/mmm", "share_of_atoms": 0.333, "formation_energy_eV_per_atom": -0.341, "structure_is_from": "the Materials Project"}], "energy_above_that_mixture_meV_per_atom": 40}, "structure": {"cell": {"a": 3.617, "c": 10.737}, "sites": [["Ta", "2g", 0, 0, 0.3263], ["Ni", "1c", 0.5, 0.5, 0], ["Ni", "2e", 0, 0.5, 0.5], ["Ni", "2h", 0.5, 0.5, 0.3327], ["Ni", "4i", 0, 0.5, 0.1636], ["Ga", "1a", 0, 0, 0]], "relaxed_in": "r²SCAN", "before_relaxation": {"source": "a calculated one from the Alexandria database", "space_group": "P4/mmm", "cell": {"a": 3.657, "c": 10.861}, "sites": [["Ta", "2g", 0, 0, 0.3267], ["Ni", "1c", 0.5, 0.5, 0], ["Ni", "2e", 0, 0.5, 0.5], ["Ni", "2h", 0.5, 0.5, 0.3333], ["Ni", "4i", 0, 0.5, 0.1644], ["Ga", "1a", 0, 0, 0]]}}, "notes_on_the_results": {"notes": ["The relaxed crystal is itself among the listed phases, one from Alexandria.", "No lower state came from starting with parallel or opposed spins."]}, "run_times": {"relaxation_and_ground_state": ["The learned potential PET-OMat, first guess at the structure, which DFT may not use (12 atoms): 8 s on 4 vCPUs (AMD EPYC).", "r²SCAN single point, 6 runs (12 atoms): from 9 s (256 k-points, light settings) to 30 s (588 k-points) on 4 vCPUs, summing to 1.9 min.", "r²SCAN single point, 4 runs (24 atoms, 128 k-points, spin-polarised, light settings): 11 to 20 s each on 16 vCPUs (AMD EPYC), summing to 59 s.", "r²SCAN relaxation (12 atoms, 256 k-points, 6 steps): 9 s on 16 vCPUs (Intel Xeon).", "r²SCAN single point with band energies (12 atoms, 324 k-points, bands at 170 k-points): 10 s on 16 vCPUs (AMD EPYC).", "r²SCAN single point with density of states (12 atoms, 128 k-points, 1,024-point k-mesh for the density of states): 33 s on 4 vCPUs (Intel Xeon).", "r²SCAN+SOC single point with density of states (12 atoms, 128 k-points, 1,024-point k-mesh for the density of states): 22 s on 16 vCPUs (AMD EPYC).", "Together these used 37 vCPU-minutes."]}}